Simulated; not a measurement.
{"formula": "Sb8S3", "space_group": "R-3m", "property": "electric field gradients and quadrupole couplings", "method": {"name": "r²SCAN+rVV10", "program": "dft", "known_error": "In our tests on 74 crystals, 83 quadrupole couplings of various elements lay typically 10% from the measured ones, and within 25% four times in five, though small ones can be far off."}, "notes": ["The gradients are for atoms at rest. Vzz is the tensor's principal value of largest size. A coupling is the size of eQVzz/h, for the isotope's tabulated quadrupole moment Q (Stone, IAEA, INDC(NDS)-0833, 2021). A site's number counts its element's sites in the structure's order.", "Spin–orbit coupling is left out, which can move the gradients at and beside Sb. In our tests it moved some heavy elements' by next to nothing, and Bi's in Bi₂Se₃ by over half."], "caution": "The crystal's structure or ground state is in some doubt; see the notes after the results.", "values": {"sites": {"Sb1": {"Vzz_1e21_V_per_m2": -4.31, "asymmetry": 0.0, "Vzz_axis": "along c", "isotope": "121Sb", "quadrupole_coupling_size_MHz": 56.6, "highest_NQR_line_MHz": 17.0}, "Sb2": {"Vzz_1e21_V_per_m2": -3.78, "asymmetry": 0.0, "Vzz_axis": "along c", "isotope": "121Sb", "quadrupole_coupling_size_MHz": 49.6, "highest_NQR_line_MHz": 14.9}, "Sb3": {"Vzz_1e21_V_per_m2": -7.55, "asymmetry": 0.0, "Vzz_axis": "along c", "isotope": "121Sb", "quadrupole_coupling_size_MHz": 99.2, "highest_NQR_line_MHz": 29.7}, "Sb4": {"Vzz_1e21_V_per_m2": -3.06, "asymmetry": 0.0, "Vzz_axis": "along c", "isotope": "121Sb", "quadrupole_coupling_size_MHz": 40.2, "highest_NQR_line_MHz": 12.1}, "S1": {"Vzz_1e21_V_per_m2": -0.3, "asymmetry": 0.0, "isotope": "33S", "quadrupole_coupling_size_MHz": 0.501, "highest_NQR_line_MHz": 0.25}, "S2": {"Vzz_1e21_V_per_m2": -4.59, "asymmetry": 0.0, "isotope": "33S", "quadrupole_coupling_size_MHz": 7.7, "highest_NQR_line_MHz": 3.85}}}, "structure": {"cell": {"a": 4.148, "c": 61.63}, "sites": [["Sb", "6c", 0, 0, 0.0873], ["Sb", "6c", 0, 0, 0.1795], ["Sb", "6c", 0, 0, 0.36], ["Sb", "6c", 0, 0, 0.4463], ["S", "3a", 0, 0, 0], ["S", "6c", 0, 0, 0.2854]], "relaxed_in": "r²SCAN+rVV10", "starting_structure": "a calculated one from the Alexandria database"}, "ground_state": {"method": "r²SCAN+rVV10", "program": "dft", "energy_above_hull_meV_per_atom": 59, "magnetic_order": "none"}, "notes_on_the_results": {"notes": ["By Löwdin's projections, Sb1's p orbital along the axis of Vzz holds 1.08 electrons, and the two across it 0.99 each on average; Sb2's p orbital along the axis of Vzz holds 1.11 electrons, and the two across it 1.03 each on average; Sb3's p orbital along the axis of Vzz holds 0.84 electrons, and the two across it 0.77 each on average. These counts move charge from anions to cations, so they compare only between sites with like neighbours, and to about 0.03 electron. In our tests an imbalance of under 0.2 electron followed the gradient poorly.", "The remaining notes are on the crystal's structure and ground state.", "The ground state's bands, in r²SCAN+rVV10, touch or overlap only slightly, and that functional can close a real gap."]}, "run_times": {"this_property": ["r²SCAN+rVV10 single point with electric field gradients (11 atoms, 169 k-points): 23 s on 4 vCPUs (AMD EPYC).", "r²SCAN+rVV10 single point (11 atoms, 169 k-points): 29 s on 4 vCPUs (AMD EPYC).", "Together these used 3.5 vCPU-minutes."]}}